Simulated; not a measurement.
{"material": "amorphous Sb₅₉Se₄₁", "family": "selector and phase-change alloys", "design": {"base": "Sb", "second": "Se", "second_percent": 41, "third": null, "third_percent": 0, "fourth": null, "fourth_percent": 0}, "nominal_atomic_percent": {"Sb": 59.0, "Se": 41.0}, "method": "One cell of this glass, which learned potentials quenched from the melt and DFT then relaxed. One cell's values scatter about the glass's. The melts were cooled under a load, which was chosen to bring six trial glasses near their measured densities. So fast a quench leaves more disorder than a real glass has, and the composition may really crystallise or unmix. VASP then calculated the cells in r²SCAN+rVV10 at one k-point, without spin. A cell counts as relaxed if no force is over 0.15 eV/Å. A learned potential proposes how the ions follow a strain or a field, and directions in which it slides are pinned. That can leave one cell's modulus a fifth too high. The moduli are Voigt's averages, an upper bound. Neighbours are counted within 0.4 Å of the sum of their covalent radii but not across four-membered rings, and their means are over the atoms. The mean bond length averages each kind of bond's median. The formation energy is from the elements' crystals and molecules, whose runs had their own cutoff and k-meshes, with no correction. The electrons' responses are plain r²SCAN's. The spectrum is of independent electrons on a finer mesh, with the empty bands raised by HSE06's shift. Tauc's line is fitted where α is 100,000 to 400,000 per cm. The index is at 1550 nm, from that spectrum alone. The index leaves out the defects' absorption, below the Tauc gap or under 0.25 eV in r²SCAN. A nearly gapless cell's index can be a fifth from the others'.", "check_against_measurements": {"summary": "Against measurements on chalcogenide films and glasses, this method's mean error, and its root-mean-square error in a change, were: density 3% low and 4% (32 cases, and 1 with no value); Young's modulus 14% low and 20% (32 cases); index 7% high and 11% (18 cases); dielectric constant κ 4% high and 24% (8 cases, and 2 with no value); Tauc gap 22% low and 29% (27 cases). Over amorphous materials of all sorts, they were 1% high and 2% for 50 bond lengths, and 1% high and 13% for 53 coordination numbers. Between like materials the Tauc gap did no better than predicting no change. There were too few cases to judge dielectric constant κ. No formation energy or thermal conductivity was compared.", "properties": {"density": {"bar": "met", "least_change_taken_as_resolved": "10%"}, "Young's modulus": {"bar": "missed, with an error in a change of 20%, against a bar of 13% and 44% for predicting no change", "least_change_taken_as_resolved": "22%"}, "refractive index": {"bar": "missed, with an error in a change of 11%, against a bar of 3.5% and 22% for predicting no change", "least_change_taken_as_resolved": "13%"}, "mean bond length": {"bar": "missed, with an error in a change of 2.7% among films, against a bar of 2% and 22% for predicting no change", "least_change_taken_as_resolved": "4%"}, "mean coordination number": {"bar": "missed, with an error in a change of 13% (15% among films), against a bar of 10% and 69% for predicting no change", "least_change_taken_as_resolved": "17%"}}, "failed": {"Tauc gap, between like materials": "an error in a change of 29%, against a bar of 9% and 24% for predicting no change"}}, "atoms_in_the_cell": {"Sb": 58, "Se": 40}, "density_g_per_cm3": 5.562, "youngs_modulus_gpa": 21.208, "mean_coordination": 2.735, "mean_bond_length_angstrom": 2.745, "formation_energy_ev_per_atom": -0.064, "refractive_index": 4.603, "tauc_gap_ev": 0.417, "bulk_modulus_gpa": 18.478, "shear_modulus_gpa": 8.103, "hse06_gap_between_levels_at_gamma_ev": 0.597, "failures": ["It gave no response to a field. Its ε∞ was very uneven or far too large, as a level in the gap can make it, and is left out."], "structure_from_the_learned_potential": {"cubic_cell_side_angstrom": 14.319, "positions_angstrom": {"Sb": [[2.708, 13.892, 6.834], [8.009, 4.493, 1.257], [14.086, 2.204, 1.608], [4.218, 10.288, 6.588], [9.257, 12.554, 8.197], [8.917, 8.631, 0.401], [6.499, 13.554, 2.489], [9.221, 13.55, 3.461], [13.518, 10.99, 3.265], [1.947, 3.885, 2.504], [9.694, 4.472, 8.034], [6.455, 3.191, 4.864], [5.972, 4.468, 9.683], [0.733, 7.142, 5.842], [2.572, 3.781, 8.581], [3.695, 7.113, 0.537], [3.67, 12.202, 1.196], [13.081, 1.39, 7.363], [1.137, 5.816, 0.446], [2.102, 1.934, 5.152], [5.568, 5.069, 2.714], [8.219, 0.316, 6.243], [9.098, 9.6, 8.956], [12.928, 6.881, 2.832], [8.538, 1.357, 10.581], [12.792, 11.653, 7.918], [13.546, 8.278, 9.678], [7.553, 2.566, 8.212], [8.827, 5.357, 12.228], [9.584, 13.536, 0.383], [0.38, 3.741, 6.655], [6.679, 3.367, 12.293], [4.83, 12.667, 12.792], [2.432, 6.647, 8.834], [2.057, 3.524, 13.159], [13.124, 5.078, 11.155], [14.288, 12.285, 13.938], [5.089, 12.868, 8.867], [1.544, 0.01, 11.595], [4.77, 6.575, 7.131], [4.109, 1.248, 11.877], [5.976, 9.96, 12.36], [4.756, 1.144, 3.67], [10.421, 4.286, 4.298], [6.305, 10.537, 3.741], [11.002, 0.096, 9.568], [0.602, 10.124, 6.602], [7.502, 12.986, 10.403], [2.384, 11.777, 4.872], [11.514, 7.785, 13.661], [4.362, 5.154, 12.869], [12.528, 0.641, 4.604], [9.134, 8.136, 5.094], [4.369, 2.801, 1.339], [4.474, 7.129, 10.793], [2.814, 8.714, 12.555], [11.157, 10.882, 11.309], [12.313, 1.906, 12.985]], "Se": [[0.665, 0.292, 3.647], [7.075, 14.317, 0.039], [8.39, 5.6, 5.978], [10.59, 2.479, 6.368], [12.829, 4.118, 14.213], [0.798, 3.357, 10.84], [7.247, 6.9, 13.66], [6.994, 7.988, 3.634], [13.073, 5.712, 8.635], [8.026, 6.197, 9.846], [5.901, 13.451, 6.335], [13.652, 11.052, 10.484], [8.672, 2.588, 3.172], [3.633, 8.08, 5.284], [7.597, 9.18, 6.885], [11.196, 7.792, 11.032], [1.55, 10.618, 0.835], [2.697, 12.003, 11.388], [2.351, 10.095, 8.462], [10.346, 1.708, 0.338], [8.88, 10.933, 3.423], [11.724, 9.209, 2.527], [11.281, 3.189, 10.871], [4.502, 1.146, 9.324], [13.029, 3.397, 3.687], [4.011, 4.283, 6.137], [12.073, 12.181, 5.12], [12.415, 6.681, 5.384], [9.78, 6.134, 2.206], [11.459, 9.24, 7.731], [8.429, 10.578, 12.938], [6.034, 9.991, 9.797], [1.599, 0.062, 14.256], [10.978, 13.421, 12.063], [0.529, 13.822, 8.243], [5.172, 10.048, 1.445], [11.844, 10.378, 13.752], [0.995, 7.816, 3.348], [0.471, 7.573, 12.082], [12.76, 12.937, 1.656]]}}, "structure_relaxed_by_dft": {"cubic_cell_side_angstrom": 14.505, "positions_angstrom": {"Sb": [[2.612, 13.975, 7.1], [8.04, 4.688, 0.984], [14.415, 2.272, 1.667], [4.111, 10.477, 6.724], [9.029, 12.588, 8.383], [9.034, 8.742, 0.389], [6.598, 13.677, 1.868], [9.064, 13.662, 3.384], [13.475, 11.229, 3.471], [2.078, 4.003, 2.555], [9.958, 4.131, 7.878], [6.662, 2.847, 4.616], [6.345, 4.749, 9.664], [0.649, 7.409, 5.854], [2.745, 3.934, 8.638], [4.007, 7.138, 0.51], [3.686, 12.087, 1.387], [13.305, 1.65, 7.496], [1.434, 5.895, 0.496], [2.394, 1.78, 5.311], [5.598, 5.18, 2.431], [7.867, 0.508, 6.069], [9.115, 9.847, 9.297], [13.029, 7.114, 2.84], [8.749, 1.366, 10.669], [12.691, 11.773, 7.963], [13.653, 8.371, 9.894], [7.605, 2.506, 8.351], [9.139, 5.224, 12.35], [9.889, 13.775, 0.398], [0.661, 3.683, 6.629], [6.794, 3.436, 12.225], [4.773, 12.701, 13.238], [2.416, 6.763, 8.927], [2.307, 3.522, 13.201], [13.391, 5.079, 11.348], [0.118, 12.551, 14.31], [5.096, 13.268, 9.176], [1.632, 0.022, 11.916], [4.762, 6.769, 7.184], [4.208, 1.338, 11.86], [5.973, 10.094, 12.676], [4.921, 0.939, 3.361], [10.37, 4.259, 4.162], [6.333, 10.416, 4.052], [11.0, 14.387, 9.483], [0.501, 10.326, 6.782], [7.504, 13.258, 10.706], [2.198, 11.915, 5.046], [11.77, 8.111, 13.928], [4.541, 5.272, 12.882], [12.739, 0.85, 4.745], [9.196, 8.122, 5.513], [4.403, 2.851, 1.219], [4.483, 7.273, 10.826], [2.823, 8.791, 12.636], [11.367, 11.128, 11.516], [12.744, 1.85, 13.174]], "Se": [[0.773, 0.38, 3.826], [7.564, 0.309, 14.228], [8.494, 5.476, 6.086], [10.359, 2.138, 6.039], [13.313, 4.088, 14.398], [0.944, 3.471, 10.892], [7.556, 6.976, 13.602], [7.123, 7.954, 3.918], [13.219, 5.827, 8.883], [8.599, 6.085, 9.891], [5.608, 13.582, 6.559], [13.761, 11.291, 10.518], [8.699, 2.601, 2.85], [3.552, 8.27, 5.359], [7.606, 9.122, 7.269], [11.373, 7.923, 11.333], [1.447, 10.664, 0.97], [2.614, 12.105, 11.876], [2.254, 10.345, 8.656], [10.891, 1.66, 0.494], [8.824, 11.046, 3.54], [11.753, 9.39, 2.597], [11.629, 3.082, 11.124], [4.513, 1.381, 9.267], [13.073, 3.366, 3.7], [4.222, 4.415, 6.278], [11.933, 12.357, 5.23], [12.596, 6.706, 5.366], [9.785, 6.171, 2.194], [11.456, 9.37, 7.952], [8.418, 10.812, 13.318], [6.125, 10.316, 10.113], [1.876, 0.09, 0.071], [11.104, 13.71, 12.058], [0.27, 14.157, 8.287], [5.121, 9.909, 1.783], [12.08, 10.699, 13.966], [0.919, 8.047, 3.369], [0.48, 7.72, 12.202], [13.008, 13.199, 1.835]]}}, "run_times": ["melt and quench on a learned NEP in LAMMPS, and an anneal on PET-MAD-S 1.6, 6 runs (98 to 102 atoms): 809 to 1,423 s each on 4 vCPUs (AMD EPYC, Intel Xeon).", "r²SCAN+rVV10 relaxation in VASP, 6 runs (98 to 102 atoms): 457 to 1,535 s each on 16 vCPUs (AMD EPYC, Intel Xeon).", "r²SCAN response to a field in VASP, 3 runs (98 to 102 atoms): 2,495 to 3,554 s each on 16 vCPUs (AMD EPYC, Intel Xeon).", "r²SCAN+rVV10 force constants in VASP, 3 runs (98 to 102 atoms): 390 to 673 s each on 16 vCPUs (AMD EPYC, Intel Xeon).", "r²SCAN+rVV10 elastic constants in VASP, 6 runs (98 to 102 atoms): 691 to 1,235 s each on 16 vCPUs (AMD EPYC, Intel Xeon).", "HSE06 levels in VASP, 4 runs (98 to 102 atoms): 150 to 266 s each on 16 vCPUs (AMD EPYC, Intel Xeon).", "r²SCAN optical spectrum in VASP, 4 runs (98 to 102 atoms): 394 to 894 s each on 16 vCPUs (AMD EPYC, Intel Xeon).", "r²SCAN response to a field in VASP, with no result: 76 s on 16 vCPUs (Intel Xeon)."]}